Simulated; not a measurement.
{"formula": "CaSn2S3", "space_group": "I4/mmm", "property": "band gap under pressure", "method": {"name": "r²SCAN, from cells of slightly less and more volume with the shape and atoms relaxed, at 0 K", "program": "dft", "known_error": "In our tests of r²SCAN on nine mostly stiff crystals without moments, the gap's dE/d ln V was on average 1.0 eV from the measured one and its dE/dP 7 meV per GPa, though a soft crystal's error per GPa can be many times that."}, "notes": ["The slopes leave out spin–orbit coupling, which can change them."], "caution": "Some of these results are doubtful; see the notes after them.", "values": {"gap_slope_with_pressure_meV_per_GPa": -61.2, "gap_slope_with_log_volume_eV": 3.55, "least_direct_gap_slope_with_log_volume_eV": 4.07, "hydrostatic_bulk_modulus_GPa": 58.0}, "structure": {"cell": {"a": 4.086, "c": 17.423}, "sites": [["Ca", "2a", 0, 0, 0], ["Sn", "4e", 0, 0, 0.3358], ["S", "2b", 0, 0, 0.5], ["S", "4e", 0, 0, 0.1625]], "relaxed_in": "r²SCAN", "starting_structure": "a calculated one from the Alexandria database"}, "ground_state": {"method": "r²SCAN", "program": "dft", "energy_above_hull_meV_per_atom": 75, "band_gap_eV": 0.38, "band_gap_with_spin_orbit_eV": 0.33, "magnetic_order": "none"}, "notes_on_the_results": {"notes": ["With 1% less and more volume (steps of 0.01 in ln V), and the shape and atoms relaxed, the pressure changes by +0.59 and −0.57 GPa, which is a bulk modulus of 58.0 GPa. Each 1% of volume changes a by 0.32% and c by 0.36%.", "The r²SCAN gap changes by −36 meV when squeezed and by +35 meV when stretched, so dE/d ln V is 3.55 eV and dE/dP is −61.2 meV per GPa.", "The least direct gap changes by −42 meV when squeezed and by +40 meV when stretched, so its dE/d ln V is 4.07 eV and its dE/dP is −70.2 meV per GPa.", "Its elastic constants didn't settle whether the structure is mechanically stable, and these results are for it with its symmetry kept.", "The remaining notes are on the crystal's structure and ground state.", "In r²SCAN, a gap as narrow as this crystal's is often half the real one, or less."]}, "run_times": {"this_property": ["r²SCAN relaxation in a fixed cell, 5 runs (6 atoms, 243 k-points): from 8 s (1 step) to 13 s (4 steps) on 4 vCPUs (AMD EPYC), summing to 47 s.", "r²SCAN single point with band energies, 3 runs (6 atoms, bands at 42 k-points): from 8 s (243 k-points) to 10 s (144 k-points) on 4 vCPUs (AMD EPYC), summing to 27 s.", "Together these used 4.9 vCPU-minutes."]}}